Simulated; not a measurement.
{"formula": "Y5Ru4In", "space_group": "P4/mmm", "property": "plasma frequency and Fermi velocity", "method": {"name": "r²SCAN", "program": "The DFT code and BoltzTraP2 26.3.1", "known_error": "In our tests on 28 metals, its plasma frequencies missed the measured ones by 13% in the median and were mostly too high, most of all in the magnets Fe and FeSn, at 1.7 and 2.6 times the measured."}, "notes": ["BoltzTraP2 interpolated the bands from 630 irreducible k-points. The sums over the Fermi surface are at 300 K, without spin–orbit coupling. The plasma frequency is Drude's, unscreened. All electrons are taken to have one mean free path λ, which isn't calculated. Correlations that make electrons heavier are left out."], "values": {"plasma_frequency_eV": 5.29, "rms_fermi_velocity_1e5_m_per_s": 6.4, "resistivity_times_mean_free_path_1e-16_ohm_m2": 11.7, "lowest_plasma_frequency_eV": 4.47, "highest_plasma_frequency_eV": 5.66, "resistivity_times_mean_free_path_along_best_axis_1e-16_ohm_m2": 10.4, "resistivity_times_mean_free_path_along_worst_axis_1e-16_ohm_m2": 15.7}, "structure": {"cell": {"a": 3.427, "c": 17.873}, "sites": [["Y", "1a", 0, 0, 0], ["Y", "2g", 0, 0, 0.1877], ["Y", "2g", 0, 0, 0.3741], ["Ru", "2h", 0.5, 0.5, 0.095], ["Ru", "2h", 0.5, 0.5, 0.2859], ["In", "1d", 0.5, 0.5, 0.5]], "relaxed_in": "r²SCAN", "starting_structure": "a calculated one from the Alexandria database"}, "ground_state": {"method": "r²SCAN", "program": "dft", "energy_above_hull_meV_per_atom": 17, "magnetic_order": "none"}, "notes_on_the_results": {"notes": ["The plasma frequency is 5.66 eV in the ab plane and 4.47 along c, with a root mean square of 5.29. On their own k-mesh, these sums have 0.55 states per eV and atom at the Fermi level.", "The resistivity times λ is 10.4 × 10⁻¹⁶ Ω m² in the ab plane and 15.7 along c, with a harmonic mean of 11.7."]}, "run_times": {"this_property": ["r²SCAN single point with band energies (10 atoms, 256 k-points, bands at 56 k-points): 19 s on 4 vCPUs (AMD EPYC).", "r²SCAN single point with band energies, 6 runs (10 atoms, 256 k-points): from 10 s (bands at 120 k-points) to 18 s (bands at 630 k-points) on 16 vCPUs (AMD EPYC), summing to 88 s.", "BoltzTraP2, band interpolation and Boltzmann transport, 4 runs (10 atoms, 8 bands): from 6 s (120 irreducible k-points) to 9 s (630 irreducible k-points) on 4 vCPUs (AMD EPYC), summing to 29 s.", "Together these used 27 vCPU-minutes."]}}